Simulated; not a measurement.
{"formula": "LaAuSb2", "space_group": "P4/nmm", "property": "a first look at the mean thermal expansion and, from orthorhombic up, each axis's", "method": {"name": "quasi-harmonic phonons in a learned potential, starting from the crystal as relaxed in r²SCAN+rVV10", "program": "the learned potential PET-OMat", "settings": {"potential": "PET-OMat"}, "run_in": "PET-OMat", "by_quantity": ["Grüneisen parameter: PET-OMat, quasi-harmonic to first order, on a structure that the potential relaxed and DFT didn't, at 300 K", "heat capacity: PET-OMat, quasi-harmonic to first order, at constant pressure, on a structure that the potential relaxed and DFT didn't, at 300 K", "linear thermal expansion: PET-OMat, quasi-harmonic to first order, on a structure that the potential relaxed and DFT didn't, at 300 K; a mean over directions"], "in_general": "The potential, not DFT, relaxes the crystal, whose phonons are calculated with it pulled and pushed. Grüneisen's relation gives the expansion, at the volume of 0 K. A potential's phonons can change erratically with strain. Which axis expands most is often wrong. The potential gives the forces and stresses. Our own scripts relax the crystal and take its compliance and force constants by finite differences, phonopy interpolates those, and the scripts sum over the modes.", "caveats": ["This first-order formula was chosen here over the full quasi-harmonic one because it matched measured expansions better, and this crystal may have been among those compared."]}, "caution": "Some of these results are doubtful; see the notes after them.", "values": {"mean_linear_thermal_expansion_at_300_K_by_a_learned_potential_in_10⁻⁶/K": 15.4, "mean_linear_thermal_expansion_from_300_to_1000_K_by_a_learned_potential_in_10⁻⁶/K": null, "mean_Grüneisen_parameter_at_300_K_by_a_learned_potential": 1.9, "thermal_pressure_coefficient_at_300_K_by_a_learned_potential_in_MPa/K": 2.91, "Reuss_bulk_modulus_at_300_K_by_a_learned_potential_in_GPa": null, "heat_capacity_at_constant_pressure_at_300_K_by_a_learned_potential_in_J/(K·mol_of_atoms)": 25.2, "thermal_expansion_along_a_at_300_K_by_a_learned_potential_in_10⁻⁶/K": 40.0, "thermal_expansion_along_b_at_300_K_by_a_learned_potential_in_10⁻⁶/K": 40.0, "thermal_expansion_along_c_at_300_K_by_a_learned_potential_in_10⁻⁶/K": -33.8}, "structure": {"origin_choice": 2, "cell": {"a": 4.436, "c": 10.594}, "sites": [["La", "2c", 0.25, 0.25, 0.2545], ["Au", "2a", 0.75, 0.25, 0], ["Sb", "2b", 0.75, 0.25, 0.5], ["Sb", "2c", 0.25, 0.25, 0.8319]], "relaxed_in": "r²SCAN+rVV10", "starting_structure": "a measured one from the Crystallography Open Database"}, "notes_on_the_results": {"notes": ["Thermal expansion, quasi-harmonic to first order, in the learned potential PET-OMat, which learned PBE. The potential itself relaxed the crystal, to 26.45 Å³ per atom, and every value here is for that structure, which DFT didn't relax. The phonons are on a dense mesh, with the crystal pulled and pushed a little. The axes are those of its cell in P4/nmm, with a = 4.49 and c = 10.49 Å. The values along them are very unsure: the length of our pulls alone can part two equivalent directions by 10 × 10⁻⁶/K, as it did when hcp Zr was treated as orthorhombic. It leaves out electrons, spins, defects, melting and other changes of phase, and any anharmonicity beyond the modes' shift with strain.", "At 300 K the mean linear coefficient is 15.4 × 10⁻⁶/K: 40.0 across c and −33.8 along c. The mean coefficient is 13.4 at 100 K, 15.1 at 200 K and 15.5 at 400 K. By 500 K its length along an axis has changed by over 1.7%, beyond which this first-order theory isn't trusted. At face value, and if the crystal stays solid, it gives an average of 15.6 from 300 to 1000 K, which isn't counted as a result. The modes and the stiffness are kept as at 0 K, so a real crystal's coefficient usually rises further when hot.", "At 300 K the coefficient is the mean Grüneisen parameter, 1.90, times the heat capacity, 1.54 J/(K cm³), over three times the bulk modulus, 63.0 GPa by Reuss's bound, all at the volume that zero-point motion gives at 0 K. The first two multiply to the thermal pressure coefficient, by which the pressure rises at fixed volume: 2.91 MPa/K.", "The lowest third of the modes, at 45 cm⁻¹ on average and with 59% of their kinetic energy on Au, have a Grüneisen parameter of 1.17, and add 3.2 × 10⁻⁶/K to the mean coefficient. For the middle third (87 cm⁻¹, 56% on Sb) those are 2.40 and 6.5, and for the highest (123 cm⁻¹, 61% on Sb) 2.13 and 5.7.", "If the cell were held, the thermal pressure would grow by 3.76 across c and 1.54 along c, in MPa/K. The compliances that turn that into strain, at the volume of 0 K, are S₁₁ + S₁₂ = 14.6, S₁₃ = −9.74 and S₃₃ = 25.6 per TPa.", "Zero-point motion changes the static crystal's volume by +0.33%, and warming to 300 K by a further +1.12%. The bulk modulus, 60.9 GPa in the static crystal, rises with that, where a crystal's usually falls. So the 63.9 GPa that it comes to when warm isn't counted as a result, and the coefficients, which are divided by it, are less sure. The heat capacity at 300 K is 24.5 J/(K·mol of atoms) at constant volume, and 25.2 at constant pressure."], "on_the_method": {"caveats": ["The phonons are on a dense mesh, with the crystal pulled and pushed a little. The axes are those of its cell in P4/nmm, with a = 4.49 and c = 10.49 Å. The values along them are very unsure: the length of our pulls alone can part two equivalent directions by 10 × 10⁻⁶/K, as it did when hcp Zr was treated as orthorhombic. It leaves out electrons, spins, defects, melting and other changes of phase, and any anharmonicity beyond the modes' shift with strain."]}}, "run_times": {"this_calculation": ["The learned potential PET-OMat, relaxation (8 atoms): 11 s on 4 vCPUs (AMD EPYC).", "The learned potential PET-OMat, relaxation, and quasi-harmonic phonons in supercells (8-atom unit cell): 2.0 min on 4 vCPUs (AMD EPYC).", "Together these used 8.9 vCPU-minutes."]}}